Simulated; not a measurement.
{"film": "amorphous In–Ga–Zn oxide (In:Ga:Zn = 1:3:6)", "defect": "an oxygen vacancy", "method": "Plane-wave PAW DFT in VASP 6.6.1, with the potentials In_d, Ga_d_GW, Zn, O and H, at 450 eV, in a periodic amorphous cell of about 72 metal atoms, made self-consistent at the one k-point (¼, ¼, ¼). Each run begins with a rough one in PBEsol, which in a charged cell gives a BRMIX warning, as it starts from neutral atoms. Every run is a single point at a structure that r²SCAN relaxed in our DFT code, in a cell that a learned potential had quenched. A defect's structure is a minimum from a search about one site. It needn't be the lowest there, nor its charge the stable one. The cell has one defect for about 100 O, and a uniform background cancels any charge. Its O are matched to the perfect film's by the least movement, which also names any vacant site, and a distance from the defect is from the nearest of that site and its H. The O K edge is the absorption of X-rays by one O's 1s electron, in the dipole approximation, as the mean of three polarisations. The cell is made self-consistent, without spin, with a whole 1s electron or half of one taken from that O and from the cell, in the meta-GGA r²SCAN or LAK. With that density held, the empty levels are found at four special k-points. A line's energy is its level, plus the cost in total energy of the whole hole in the same functional, plus one constant for each method, which puts crystalline ZnO's highest peak at 537.6 eV, the median of seven published spectra, which span 1.1 eV. Lines are Gaussians, 1 eV wide at half height, and there are no vibrations or excitations of a second electron. Everything is for 528 to 548 eV. The edge is where the cross-section first reaches 0.25 Mb, the mean energy is weighted by it, and a peak is a maximum that stands out by 3% of the highest. An initial-state shift is the depth of r²SCAN's 1s level with no hole, less the mean in the perfect cell. For that, the levels of the half of the atoms that lie furthest from the defect are aligned with the perfect cell's. The O is the hydroxyl's, or at a vacancy the one within 4 Å whose level the vacancy changes most, up or down. It's compared with the O at the same site of the perfect film. A film's spectrum would be the mean over all its O. The initial-state shifts aren't corrected for the charged defect's periodic images or background. In, Ga and Zn count as bonded to O within 2.65, 2.35 and 2.5 Å, and to H within 2.45, 2.2 and 2.25, and H to O within 1.3.", "film's_making": "The film is modelled by 8 cubic, periodic and stoichiometric cells of 154 atoms, with no surface and no hydrogen of their own. A learned potential cooled each from a melt, at 10 K/ps from 1,900 to 700 K, at no pressure. r²SCAN relaxed the cells to zero pressure, though a cube keeps a shear stress of about 1 GPa, and aged them: it put a vacancy (neutral, and +2) or a proton at each O, or a hydride beside each metal atom, relaxed, undid that and relaxed again, and kept any form that was over 0.04 eV lower with no O–O or metal–metal bond. A wider search can still find lower ones. A sputtered or ALD film isn't made so, and its structure may differ.", "known_errors": "At three sites in r²SCAN with a whole hole, a 3×3×3 mesh in place of the four k-points changed the cross-section by 1% on average, and moved the edge and peaks by at most 0.1 eV, though a faint peak can come or go. No larger cell was tried, and no second code has repeated a spectrum.", "lab_check": "Six measured peaks of crystalline β-Ga₂O₃, In₂O₃ and Mg(OH)₂ were compared with our nearest ones. On the scale that we had fixed beforehand, from the highest peaks of ZnO and MgO, r²SCAN's with a whole hole were 1.0 eV off on average, or 30% of the peaks' spacing, which misses our bar of 15%. That matched different peaks of MgO, so after seeing the spectra we set the scale here on ZnO alone. On it the miss is 0.5 eV (15%) with a whole hole in either functional, which is no fresh test. Half a hole does as well on the oxides, but gives no separate first peak in the hydroxide. The heights weren't checked, and we found no measured spectrum of a film like these or of a defect.", "series": "O K edges: oxygen vacancies in amorphous In–Ga–Zn oxide (In:Ga:Zn = 1:3:6)", "cell": {"name": "cell 2, site 124", "atoms_with_no_defect": "In7 Ga21 Zn42 O84", "side_Å": 12.38, "film's_density_g/cm³": 5.44}, "charge": "+2", "metals_about_the_vacant_site_in_the_perfect_film": "GaZn3", "atoms_within_4_Å_of_the_defect_or_described_below,_by_their_numbers_in_this_cell,_xyz_in_Å": "the vacant site: 0.00 0.00 0.00; Zn 41: -0.64 -1.51 1.16; O 138: -1.44 -1.14 -1.67; Zn 52: -2.35 0.54 -0.66; O 92: 0.69 -2.41 -0.17; O 117: -2.40 -0.72 0.84; O 132: 0.90 2.35 1.09; Zn 51: 2.38 1.22 0.64; Ga 23: 0.13 -2.10 -1.89; O 122: 2.34 1.33 -1.24; O 121: 0.42 -1.01 2.83; Ga 25: 1.32 0.82 -2.65; O 112: 1.02 -0.97 -2.99; O 82: 3.01 -0.42 1.35; O 106: -2.55 2.28 0.06; Zn 49: -2.89 -2.08 -0.67; O 149: 0.02 1.97 -3.16; Ga 16: 2.28 -0.71 2.96; Zn 33: -0.94 0.19 3.75; O 115: -1.45 1.86 3.10", "about_this_form": ["A wider search in r²SCAN has since found a lower form at this site and charge.", "The film doesn't go back once this defect is undone, so its changes include a lasting rearrangement."], "O": "atom 122", "is": "the most changed O within 4 Å", "neighbours_(and_how_many_O_each_metal_has)": "Ga at 1.81 Å (4 O), Zn at 1.88 Å (4 O), Zn at 1.91 Å (4 O)", "from_the_defect_Å": 2.96, "in_the_perfect_film": "Ga at 1.88 Å (4 O), Zn at 2.01 Å (4 O), Zn at 2.02 Å (4 O), Ga at 2.10 Å (5 O)", "moved_from_there_Å": 0.58, "initial-state_shift_in_r²SCAN_eV": -0.52, "of_which_the_change_from_the_perfect_film_eV": -0.92, "absorption_in_the_perfect_film": {"cross-section_in_Mb_at_every_0.5_eV_from_528_eV": {"r²SCAN, whole hole": "0.00 0.00 0.00 0.00 0.00 0.00 0.01 0.03 0.09 0.27 0.65 1.05 1.09 0.87 0.76 0.72 0.72 0.77 0.79 0.78 0.83 0.94 0.96 0.85 0.77 0.76 0.66 0.53 0.49 0.46 0.44 0.43 0.37 0.31 0.29 0.27 0.25 0.24 0.26 0.28 0.29", "r²SCAN, half a hole": "0.00 0.00 0.00 0.00 0.00 0.01 0.02 0.06 0.14 0.30 0.59 0.92 0.98 0.87 0.82 0.76 0.76 0.85 0.84 0.80 0.86 1.07 1.18 1.10 1.12 1.06 0.86 0.72 0.66 0.63 0.63 0.57 0.47 0.41 0.37 0.32 0.29 0.31 0.32 0.33 0.32", "LAK, whole hole": "0.00 0.00 0.00 0.00 0.00 0.00 0.01 0.04 0.13 0.37 0.79 1.06 0.95 0.75 0.69 0.67 0.72 0.77 0.76 0.74 0.79 0.90 0.92 0.81 0.74 0.74 0.64 0.52 0.48 0.44 0.42 0.43 0.36 0.30 0.28 0.27 0.25 0.24 0.26 0.28 0.29"}, "peaks_in_eV_(and_Mb)": {"r²SCAN, whole hole": "533.8 (1.13), 538.8 (0.97)", "r²SCAN, half a hole": "533.8 (0.99), 536.7 (0.86), 538.9 (1.18)", "LAK, whole hole": "533.6 (1.06), 536.6 (0.77), 538.8 (0.93)"}, "edge_eV": {"r²SCAN, whole hole": 532.46, "r²SCAN, half a hole": 532.39, "LAK, whole hole": 532.31}, "mean_energy_eV": {"r²SCAN, whole hole": 538.61, "r²SCAN, half a hole": 539.03, "LAK, whole hole": 538.58}}, "absorption_with_the_defect": {"cross-section_in_Mb_at_every_0.5_eV_from_528_eV": {"r²SCAN, whole hole": "0.00 0.00 0.00 0.00 0.00 0.02 0.05 0.13 0.27 0.44 0.63 0.74 0.86 0.92 0.84 0.74 0.68 0.66 0.71 0.78 0.80 0.75 0.67 0.56 0.52 0.53 0.53 0.52 0.46 0.43 0.49 0.53 0.50 0.44 0.42 0.43 0.42 0.39 0.39 0.40 0.40", "r²SCAN, half a hole": "0.00 0.00 0.00 0.00 0.01 0.04 0.08 0.15 0.25 0.36 0.47 0.62 0.88 1.01 0.95 0.82 0.70 0.66 0.76 0.88 0.95 0.93 0.79 0.70 0.70 0.73 0.73 0.62 0.53 0.54 0.58 0.60 0.57 0.53 0.53 0.53 0.50 0.49 0.49 0.48 0.48", "LAK, whole hole": "0.00 0.00 0.00 0.00 0.00 0.02 0.07 0.17 0.33 0.51 0.66 0.73 0.86 0.89 0.78 0.68 0.63 0.61 0.68 0.75 0.75 0.70 0.63 0.54 0.51 0.53 0.53 0.51 0.44 0.42 0.48 0.51 0.48 0.42 0.40 0.42 0.41 0.38 0.38 0.38 0.39"}, "peaks_in_eV_(and_Mb)": {"r²SCAN, whole hole": "534.4 (0.92), 537.8 (0.80), 543.5 (0.53)", "r²SCAN, half a hole": "534.5 (1.01), 538.1 (0.95), 540.8 (0.74), 543.5 (0.60)", "LAK, whole hole": "534.3 (0.90), 537.8 (0.76), 543.4 (0.51)"}, "edge_eV": {"r²SCAN, whole hole": 531.95, "r²SCAN, half a hole": 532.02, "LAK, whole hole": 531.76}, "mean_energy_eV": {"r²SCAN, whole hole": 538.99, "r²SCAN, half a hole": 539.35, "LAK, whole hole": 538.89}}, "change_from_the_perfect_film_eV": {"edge": {"r²SCAN, whole hole": -0.52, "r²SCAN, half a hole": -0.36, "LAK, whole hole": -0.55}, "mean energy": {"r²SCAN, whole hole": 0.38, "r²SCAN, half a hole": 0.32, "LAK, whole hole": 0.31}}, "run_times": ["r²SCAN ground state, with core levels and field gradients, in VASP, 2 runs (153 to 154 atoms): 357 to 706 s each on 16 vCPUs (AMD EPYC, Intel Xeon).", "r²SCAN single point with a core hole, and its absorption at that density, in VASP, 2 runs (153 to 154 atoms): 1,422 to 1,511 s each on 16 vCPUs (Intel Xeon).", "r²SCAN single point with half a core hole, and its absorption at that density, in VASP, 2 runs (153 to 154 atoms): 1,670 to 2,248 s each on 16 vCPUs (Intel Xeon).", "LAK single point with a core hole, and its absorption at that density, in VASP, 2 runs (153 to 154 atoms): 1,661 to 1,994 s each on 16 vCPUs (AMD EPYC).", "LAK ground state, with core levels and field gradients, in VASP, 2 runs (153 to 154 atoms): 586 to 717 s each on 16 vCPUs (AMD EPYC)."]}